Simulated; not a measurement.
{"formula": "Rb3Mn2PaO8", "space_group": "C2", "property": "refractive index and optical absorption", "method": {"name": "r²SCAN+U by independent particles, moved to HSE06's gap, without excitons, local fields, phonons or spin–orbit coupling", "program": "dft", "known_error": "We have no test on magnets, and in our tests on 54 other crystals with direct gaps over 1.2 eV, it missed the refractive index measured below the gap by 3% on average."}, "notes": ["The onsets share the error of HSE06's gap. In our tests on 44 magnetic insulators of 3d metals, HSE06 missed the measured gap, mostly an edge of absorption, by 0.7 eV on average, and was usually too wide.", "Coordinates of k are in the reciprocal axes of the conventional cell.", "The remaining notes are on the crystal's structure and ground state.", "Few compounds of Pa have been made, so a missing competing phase is likelier than usual.", "In our tests on oxides, the gap in r²SCAN with a U missed measured ones by 0.5 eV on average, and was about as often too wide as too narrow.", "r²SCAN+U can choose the wrong magnetic order, or give one to a crystal that really has none.", "With a U, an order of the d orbitals can distort a crystal far more than it really does."], "caution": "Some of these results are doubtful; see the notes after them.", "values": {"refractive_index_at_long_wavelengths": 1.97, "electronic_permittivity": 3.88, "refractive_index_at_589_nm": 2.12, "refractive_index_at_589_nm_by_polarisation": {"at 21° from a": 2.07, "along b": 2.12, "at 20° from c": 2.18}, "birefringence_at_long_wavelengths": 0.119, "birefringence_at_589_nm": 0.118, "abbe_number": null, "onset_of_direct_absorption_at_1_per_μm_eV": 2.38, "onset_above_band_gap_eV": 0.12, "onset_of_direct_absorption_at_10_per_μm_eV": 2.5, "direct_absorption_at_589_nm_per_μm": 0, "efficiency_of_an_ideal_solar_cell_0.5_μm_thick_by_direct_absorption_percent": 13.8}, "structure": {"cell": {"a": 10.337, "b": 6.048, "c": 7.894, "beta": 91.54}, "sites": [["Rb", "2a", 0, 0, 0], ["Rb", "4c", 0.165, 0.466, 0.292], ["Mn", "4c", 0.1686, 0.4579, 0.746], ["Pa", "2b", 0, 0.9625, 0.5], ["O", "4c", 0.0825, 0.2071, 0.6616], ["O", "4c", 0.0909, 0.7066, 0.6605], ["O", "4c", 0.1606, 0.3949, 0.9493], ["O", "4c", 0.1733, 0.9722, 0.3439]], "relaxed_in": "r²SCAN+U (U = 1.7 eV on Mn)", "starting_structure": "a calculated one from the Alexandria database"}, "ground_state": {"method": "r²SCAN+U", "program": "dft", "energy_above_hull_meV_per_atom": 157, "magnetic_order": "ferromagnetic", "kind_of_order_is_decided_in_this_method": false}, "notes_on_the_results": {"notes": ["Every transition is moved up by 1.41 eV, which makes the least direct gap 2.38 eV, as in HSE06. The band gap in HSE06 is 2.26 eV, and without phonons nothing is absorbed between the two.", "The transition across r²SCAN+U's least direct gap, at a point near k = (0, 0.52, 0), is weak: its Kane energy 2|p|²/m is 0.05 eV, as a mean over polarisations. No transition at that point up to 3.0 eV higher has a mean Kane energy of 1 eV.", "The polarisations' onsets lie close together: their spread, from where one reaches 1 per μm to where all do, is 0.07 eV.", "Up to 9 eV, the mean ε₂, smoothed by 0.1 eV, has 6 peaks, of which the lowest in energy and the most prominent are 1.3 at 2.6 eV, 2.0 at 4.7 eV, 4.3 at 5.7 eV and 3.8 at 6.6 eV.", "The mean index rises by 0.0718 from 656 to 486 nm, for an Abbe number of 15.7, which doesn't count, since the crystal absorbs at or near those wavelengths.", "Sunlight (AM1.5G) offers 9.5 mA/cm² above the band gap of 2.26 eV, of which a film 500 nm thick on a mirror, with no reflection at its front, absorbs 7.7 by direct transitions. With only the radiative loss of a perfect absorber with that gap, a film's efficiency would be 13.8%. That is as uncertain as the absorption near the edge.", "The shift exceeds the gap that it corrects, so the strength of the absorption near the edge is uncertain. Where that absorption is strong, the index is uncertain too, even at long wavelengths. In a magnet one shift for all transitions is crude, and those within an ion's own shell, which colour many such crystals, are missing. If p, d or f levels of Pa form a band edge, spin–orbit coupling mixes them, which can brighten a weak or forbidden transition, though not one that parity forbids. r²SCAN+U misplaces the f levels of Pa, so the transitions from or to them are unreliable.", "The remaining notes are on the crystal's structure and ground state.", "The crystal's relaxation began in space group P-3m1 with 14 atoms in the primitive cell, and didn't keep that symmetry.", "The magnetic order is undecided, since the lowest states are too close to rank with confidence."]}, "run_times": {"this_property": ["HSE06 single point with band energies (14 atoms, 36 k-points, bands at 7 k-points, spin-polarised): 5.7 min on 16 vCPUs (Intel Xeon).", "r²SCAN+U single point with independent-particle optics, 2 runs (14 atoms, 196 k-points, spin-polarised): 82 s (1 k-point for the optics, 42 empty bands) and 17 min (72 empty bands, k·p interpolation between the k-points) on 16 vCPUs (Intel Xeon).", "Together these used 6.3 vCPU-hours."]}}